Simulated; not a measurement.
{"material": "amorphous SiO₂/largely crystalline HfO₂ with an oxide layer of 50% Lu and 50% Mg", "family": "dipole layers between amorphous silica and largely crystalline hafnia", "design": {"dopant": "Mg", "codopant": "Lu", "share": 50}, "added_cations_1e14_per_cm2": {"Lu": 3.63, "Mg": 3.63}, "method": "Learned potentials made this structure. NEP89 quenched the two films, and PET-MAD relaxed them, and then, with every mass set to 25 u, melted the middle of the stack at 5000 K, held it at 3200 K for 4.5 ps, cooled it to 1400 K in 9 ps and then to 100 K, and relaxed it. r²SCAN at 500 eV (PAW, Γ point, dipole correction) then relaxed it for up to 12 steps, towards 0.12 eV/Å. Atoms tagged 0 stayed where the potentials put them, and those tagged 2 moved as one body. The undoped stacks' and crystalline oxides' values were calculated beforehand in the DFT code, with the same PAW files. A threshold shift is the vacuum step of a blank, which is the same stack with a layer of HfO₂, less this stack's.", "check_against_measurements": "This method missed its check: for six elements, differences between mean shifts were 0.32 V off, where 0.25 was allowed and predicting no change gives 0.44. That supports a large change's direction, and not its size. The other quantities are unchecked. No measured shift was compared for Lu.", "limits": "There is no silicon channel, gate metal or fixed charge, and the layer was put at the interface by hand. The potentials have no explicit long-range electrostatics. PET-MAD's energies favour large dipoles more than r²SCAN's do, so it probably exaggerates differences between layers. The slab's free faces can set its gap. The melt's height is fixed by an assumed volume for each oxide, which the added thickness mostly repeats.", "note": "This is one small glass. Its step scatters from glass to glass by 0.6 to 1.2 V, depending on the layer, so only the mean of many is a prediction. A state's shares are as the DFT code divides it among the atoms, and another division would give other shares.", "zero_of_the_shifts": "The blank only adds HfO₂ to HfO₂, which should shift nothing, yet its vacuum step lies 0.26 ± 0.05 V from that of the stack with no layer, for an unknown cause. So the zero of these shifts is unsure by about that much, and those from the blank were mostly more negative than the measured ones.", "threshold_shift_of_all_cells_V": {"mean": -0.289, "standard_error": 0.077, "cells": 128, "mean_from_the_stack_with_no_layer": -0.025}, "r2SCAN": {"vacuum_step_hafnia_less_silica_eV": -2.702, "slab_gap_eV": 3.409, "highest_filled_state_shares": {"O": 0.91, "Si": 0.04, "Hf": 0.0, "Mg": 0.0, "Lu": 0.05}, "lowest_empty_state_shares": {"O": 0.39, "Si": 0.0, "Hf": 0.6, "Mg": 0.0, "Lu": 0.0}, "threshold_shift_V": 1.412, "largest_force_left_eV_per_angstrom": 0.101, "dopants": {"Lu": {"effective_coordination_number": 4.59, "oxygen_bond_angstrom": 2.186, "share_of_its_oxygens_on_Si": 0.76, "share_of_its_oxygens_on_Hf": 0.18}, "Mg": {"effective_coordination_number": 4.61, "oxygen_bond_angstrom": 2.061, "share_of_its_oxygens_on_Si": 0.38, "share_of_its_oxygens_on_Hf": 0.81}}, "Si_O_Si_bridges": 41, "oxygens_on_one_Si": 14, "O_O_bonds": 0}, "structure_from_the_learned_potentials": {"cell_angstrom": [10.5, 10.5, 29.0], "elements": "O Si O Si O O O Si Si Si Si O O O O O O O Si O O O O O O O O Si Si O O O Si Si Si Si O O O O O Si O Si Si O O Si O O O Si Si Si O O Si O O O O O O O O O O Si Si O O Si O O O Hf Hf O O O O Hf Hf O O Hf O O O Hf Hf O Hf O O O O O O Hf Hf Hf O Hf Hf O O O O O O O O O Hf Hf Hf O O O O Hf Hf O O O Hf O O Hf O Hf Hf O Hf O O O O Hf O O O O O Mg Mg O Mg O O Mg O O O Lu Lu O O Lu O Lu", "tags": "000111001000100001110011001000101100001100001110000111111100111110111110122111221122221221111121112222111211111111122221222222111121212122122222111111111111111111", "positions_angstrom": [[5.39, 8.342, 5.966], [2.246, 3.444, 6.05], [2.34, 6.485, 8.034], [3.597, 8.852, 11.06], [9.193, 5.427, 10.772], [6.187, 8.1, 13.185], [1.194, 2.421, 5.332], [0.856, 8.887, 6.548], [7.726, 4.985, 10.179], [4.861, 2.137, 6.664], [2.404, 6.354, 6.405], [0.125, 1.775, 7.658], [9.51, 9.201, 10.535], [1.341, 10.381, 6.111], [5.27, 7.155, 8.282], [6.27, 3.005, 6.676], [5.158, 4.375, 8.525], [3.229, 3.757, 10.064], [1.982, 0.992, 11.164], [4.365, 6.267, 14.244], [3.773, 2.955, 5.758], [7.704, 4.504, 8.56], [9.116, 1.33, 10.866], [3.769, 4.447, 12.549], [3.962, 6.274, 6.036], [1.108, 8.76, 8.146], [2.519, 8.059, 10.193], [6.443, 4.4, 7.529], [5.823, 9.786, 6.58], [7.312, 9.922, 5.991], [7.104, 10.072, 10.473], [1.628, 7.661, 5.81], [4.835, 4.75, 13.707], [7.603, 3.851, 12.874], [0.986, 2.712, 8.638], [5.941, 8.342, 9.137], [6.418, 5.698, 6.537], [5.719, 9.681, 8.208], [0.783, 0.162, 11.88], [8.691, 10.094, 12.804], [4.353, 1.982, 8.216], [0.433, 1.247, 6.154], [5.031, 0.62, 6.106], [8.786, 10.09, 6.544], [9.686, 0.032, 11.597], [5.081, 8.512, 10.498], [3.581, 8.254, 12.574], [1.553, 7.498, 9.048], [9.752, 8.802, 6.281], [9.444, 0.815, 5.692], [1.853, 4.984, 5.715], [2.664, 3.794, 11.57], [0.21, 5.114, 10.357], [4.706, 7.841, 13.66], [10.344, 9.327, 15.327], [5.426, 2.393, 10.491], [1.111, 9.217, 16.221], [6.41, 5.005, 13.292], [0.121, 3.906, 9.285], [8.699, 10.322, 8.159], [7.582, 8.101, 9.17], [6.808, 6.169, 10.703], [8.859, 4.455, 13.6], [0.482, 6.583, 9.752], [1.564, 1.642, 9.737], [2.088, 3.343, 7.649], [1.3, 4.699, 11.499], [8.283, 9.571, 9.503], [4.565, 3.107, 9.377], [7.556, 3.69, 11.228], [7.074, 2.389, 13.344], [5.295, 6.881, 6.68], [4.809, 1.132, 15.647], [7.779, 0.617, 23.664], [7.45, 9.367, 21.85], [4.84, 5.924, 19.482], [7.105, 0.646, 17.869], [0.847, 7.682, 20.017], [10.219, 0.622, 23.613], [4.922, 9.374, 21.654], [5.745, 9.445, 17.766], [2.116, 3.989, 18.09], [1.088, 4.117, 22.139], [2.528, 4.116, 23.665], [4.969, 7.622, 23.612], [8.924, 5.868, 23.239], [1.066, 5.865, 18.126], [7.778, 4.117, 23.668], [2.201, 2.367, 21.851], [10.057, 2.496, 19.513], [7.243, 7.81, 18.128], [2.523, 4.31, 16.203], [7.259, 3.949, 18.119], [6.061, 0.607, 19.918], [2.529, 0.616, 23.665], [1.995, 7.821, 16.24], [0.678, 9.213, 17.871], [0.439, 0.576, 19.892], [7.451, 2.369, 21.852], [3.673, 5.867, 23.24], [3.674, 9.366, 23.239], [6.338, 4.119, 22.14], [7.487, 4.074, 16.194], [10.213, 5.847, 19.577], [10.011, 9.246, 19.516], [2.201, 9.367, 21.851], [0.798, 2.438, 18.015], [6.108, 7.744, 19.947], [3.317, 2.249, 17.861], [0.852, 4.093, 20.045], [7.503, 0.533, 15.968], [6.085, 4.074, 19.977], [8.393, 2.028, 18.563], [5.931, 2.385, 17.882], [4.626, 2.35, 19.508], [1.087, 0.618, 22.14], [8.924, 2.368, 23.241], [10.219, 4.123, 23.609], [10.173, 2.374, 21.655], [8.977, 4.38, 19.114], [7.779, 7.617, 23.664], [1.088, 7.618, 22.137], [8.924, 9.367, 23.24], [2.528, 7.616, 23.663], [10.172, 9.377, 21.653], [10.172, 5.876, 21.654], [4.628, 9.491, 19.636], [4.443, 8.595, 15.05], [8.95, 7.343, 19.124], [2.262, 7.599, 18.39], [2.201, 5.866, 21.85], [4.133, 9.984, 16.315], [6.338, 7.618, 22.139], [3.602, 4.223, 19.492], [6.338, 0.617, 22.138], [6.453, 5.892, 18.15], [7.451, 5.867, 21.853], [10.22, 7.622, 23.61], [3.589, 7.612, 19.916], [3.674, 2.366, 23.241], [4.923, 2.373, 21.656], [4.968, 4.122, 23.612], [4.969, 0.619, 23.611], [4.922, 5.876, 21.655], [3.234, 10.441, 11.054], [2.033, 0.735, 18.39], [6.492, 2.285, 15.243], [3.487, 0.688, 19.902], [3.653, 2.698, 15.928], [8.298, 9.673, 18.615], [8.667, 7.371, 13.602], [3.106, 6.162, 15.871], [3.23, 9.434, 18.133], [2.148, 10.487, 16.113], [4.909, 3.687, 14.873], [7.906, 5.868, 14.847], [7.756, 7.798, 11.785], [7.718, 7.636, 16.234], [2.386, 2.276, 12.097], [7.051, 1.474, 11.361], [3.724, 6.322, 17.756], [8.398, 9.242, 14.749]]}, "structure_after_r2SCAN": {"cell_angstrom": [10.5, 10.5, 29.0], "elements": "O Si O Si O O O Si Si Si Si O O O O O O O Si O O O O O O O O Si Si O O O Si Si Si Si O O O O O Si O Si Si O O Si O O O Si Si Si O O Si O O O O O O O O O O Si Si O O Si O O O Hf Hf O O O O Hf Hf O O Hf O O O Hf Hf O Hf O O O O O O Hf Hf Hf O Hf Hf O O O O O O O O O Hf Hf Hf O O O O Hf Hf O O O Hf O O Hf O Hf Hf O Hf O O O O Hf O O O O O Mg Mg O Mg O O Mg O O O Lu Lu O O Lu O Lu", "tags": "000111001000100001110011001000101100001100001110000111111100111110111110122111221122221221111121112222111211111111122221222222111121212122122222111111111111111111", "positions_angstrom": [[5.39, 8.342, 5.966], [2.246, 3.444, 6.05], [2.34, 6.485, 8.034], [3.575, 8.888, 11.045], [9.174, 5.406, 10.77], [6.132, 8.286, 13.3], [1.194, 2.421, 5.332], [0.856, 8.887, 6.548], [7.702, 5.018, 10.177], [4.861, 2.137, 6.664], [2.404, 6.354, 6.405], [0.125, 1.775, 7.658], [9.481, 9.306, 10.595], [1.341, 10.381, 6.111], [5.27, 7.155, 8.282], [6.27, 3.005, 6.676], [5.158, 4.375, 8.525], [3.209, 3.797, 10.049], [1.958, 1.047, 11.198], [4.29, 6.419, 14.291], [3.773, 2.955, 5.758], [7.704, 4.504, 8.56], [9.093, 1.453, 10.896], [3.702, 4.602, 12.525], [3.962, 6.274, 6.036], [1.108, 8.76, 8.146], [2.504, 8.058, 10.207], [6.443, 4.4, 7.529], [5.823, 9.786, 6.58], [7.312, 9.922, 5.991], [7.084, 10.15, 10.469], [1.628, 7.661, 5.81], [4.718, 4.9, 13.721], [7.472, 3.958, 12.903], [0.986, 2.712, 8.638], [5.941, 8.342, 9.137], [6.418, 5.698, 6.537], [5.719, 9.681, 8.208], [0.738, 0.271, 11.948], [8.588, 10.269, 12.821], [4.353, 1.982, 8.216], [0.433, 1.247, 6.154], [5.031, 0.62, 6.106], [8.786, 10.09, 6.544], [9.644, 0.151, 11.636], [5.07, 8.539, 10.501], [3.548, 8.321, 12.571], [1.553, 7.498, 9.048], [9.752, 8.802, 6.281], [9.444, 0.815, 5.692], [1.853, 4.984, 5.715], [2.642, 3.858, 11.552], [0.187, 5.128, 10.335], [4.63, 7.988, 13.715], [10.065, 9.519, 15.358], [5.362, 2.416, 10.522], [0.845, 9.476, 16.234], [6.3, 5.133, 13.323], [0.121, 3.906, 9.285], [8.699, 10.322, 8.159], [7.582, 8.144, 9.219], [6.8, 6.224, 10.7], [8.728, 4.548, 13.643], [0.443, 6.596, 9.718], [1.55, 1.661, 9.758], [2.088, 3.343, 7.649], [1.268, 4.738, 11.492], [8.271, 9.626, 9.522], [4.538, 3.116, 9.371], [7.451, 3.768, 11.266], [6.915, 2.514, 13.385], [5.295, 6.881, 6.68], [4.538, 1.31, 15.73], [7.483, 0.916, 23.683], [7.155, 9.666, 21.87], [4.581, 6.213, 19.497], [6.822, 0.913, 17.885], [0.58, 7.968, 20.041], [9.924, 0.921, 23.632], [4.626, 9.673, 21.674], [5.47, 9.693, 17.781], [1.855, 4.295, 18.076], [0.792, 4.416, 22.159], [2.232, 4.415, 23.685], [4.673, 7.921, 23.632], [8.628, 6.167, 23.259], [0.784, 6.161, 18.123], [7.483, 4.416, 23.687], [1.905, 2.666, 21.871], [9.785, 2.794, 19.51], [6.985, 8.079, 18.131], [2.332, 4.602, 16.206], [6.99, 4.21, 18.147], [5.778, 0.887, 19.938], [2.233, 0.916, 23.685], [1.805, 8.126, 16.248], [0.401, 9.44, 17.878], [0.172, 0.869, 19.889], [7.155, 2.668, 21.872], [3.377, 6.166, 23.26], [3.378, 9.665, 23.259], [6.042, 4.418, 22.16], [7.266, 4.293, 16.238], [9.946, 6.136, 19.59], [9.739, 9.529, 19.518], [1.905, 9.666, 21.87], [0.503, 2.773, 18.004], [5.84, 8.037, 19.969], [3.028, 2.546, 17.887], [0.582, 4.391, 20.067], [7.245, 0.747, 16.002], [5.801, 4.357, 20.007], [8.104, 2.31, 18.596], [5.647, 2.662, 17.901], [4.344, 2.645, 19.523], [0.792, 0.917, 22.159], [8.629, 2.667, 23.26], [9.924, 4.422, 23.629], [9.878, 2.674, 21.675], [8.714, 4.671, 19.12], [7.483, 7.916, 23.684], [0.793, 7.917, 22.157], [8.628, 9.666, 23.259], [2.232, 7.915, 23.683], [9.877, 9.676, 21.673], [9.876, 6.175, 21.674], [4.355, 9.776, 19.654], [4.276, 8.775, 15.068], [8.682, 7.632, 19.15], [1.998, 7.875, 18.415], [1.905, 6.165, 21.87], [3.831, 10.158, 16.318], [6.042, 7.917, 22.159], [3.327, 4.525, 19.496], [6.042, 0.916, 22.158], [6.193, 6.166, 18.186], [7.155, 6.166, 21.873], [9.924, 7.922, 23.63], [3.313, 7.895, 19.943], [3.378, 2.666, 23.261], [4.627, 2.672, 21.676], [4.673, 4.421, 23.632], [4.674, 0.918, 23.631], [4.626, 6.175, 21.675], [3.184, 10.468, 11.066], [1.765, 1.04, 18.394], [6.256, 2.454, 15.25], [3.212, 0.984, 19.925], [3.408, 2.926, 15.949], [8.023, 9.955, 18.642], [8.57, 7.519, 13.616], [2.92, 6.446, 15.863], [2.945, 9.725, 18.169], [1.861, 10.76, 16.126], [4.721, 3.824, 14.877], [7.844, 6.018, 14.868], [7.655, 7.902, 11.787], [7.506, 7.823, 16.26], [2.403, 2.339, 12.108], [7.018, 1.536, 11.398], [3.471, 6.612, 17.775], [8.126, 9.41, 14.727]]}, "run_times": ["melt and quench of 2 cells with the learned potential PET-MAD, 64 runs (162 atoms): 2,270 to 4,951 s each on 4 vCPUs (AMD EPYC, Intel Xeon).", "r²SCAN relaxation, 128 runs (162 atoms): 87 to 965 s each on 16 vCPUs (AMD EPYC, Intel Xeon).", "HSE06 single point, 4 runs (162 atoms): 624 to 1,263 s each on 16 vCPUs (AMD EPYC, Intel Xeon)."]}